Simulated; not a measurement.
{"formula": "Ca2MgZn3Si4", "space_group": "P-4m2", "property": "plasma frequency and Fermi velocity", "method": {"name": "r²SCAN", "program": "The DFT code and BoltzTraP2 26.3.1", "known_error": "In our tests on 28 metals, its plasma frequencies missed the measured ones by 13% in the median and were mostly too high, most of all in the magnets Fe and FeSn, at 1.7 and 2.6 times the measured."}, "notes": ["BoltzTraP2 interpolated the bands from 13200 irreducible k-points. The sums over the Fermi surface are at 300 K, without spin–orbit coupling. The plasma frequency is Drude's, unscreened. All electrons are taken to have one mean free path λ, which isn't calculated. Correlations that make electrons heavier are left out."], "structure": {"cell": {"a": 4.188, "c": 10.66}, "sites": [["Ca", "2g", 0, 0.5, 0.2575], ["Mg", "1a", 0, 0, 0], ["Zn", "1b", 0.5, 0.5, 0], ["Zn", "2g", 0, 0.5, 0.6319], ["Si", "1c", 0.5, 0.5, 0.5], ["Si", "1d", 0, 0, 0.5], ["Si", "2g", 0, 0.5, 0.8552]], "relaxed_in": "r²SCAN", "starting_structure": "a calculated one from the Alexandria database"}, "values": {"plasma_frequency_eV": 4.71, "rms_fermi_velocity_1e5_m_per_s": 9.18, "resistivity_times_mean_free_path_1e-16_ohm_m2": 23.1, "lowest_plasma_frequency_eV": 1.62, "highest_plasma_frequency_eV": 5.65, "resistivity_times_mean_free_path_along_best_axis_1e-16_ohm_m2": 16.5, "resistivity_times_mean_free_path_along_worst_axis_1e-16_ohm_m2": 114}, "ground_state": {"method": "r²SCAN", "program": "dft", "energy_above_hull_meV_per_atom": 64, "magnetic_order": "none"}, "notes_on_the_results": {"notes": ["The plasma frequency is 5.65 eV in the ab plane and 1.62 along c, with a root mean square of 4.71. On their own k-mesh, these sums have 0.19 states per eV and atom at the Fermi level.", "The resistivity times λ is 16.5 × 10⁻¹⁶ Ω m² in the ab plane and 114 along c, with a harmonic mean of 23.1."]}, "run_times": {"this_property": ["r²SCAN single point with band energies (10 atoms, 256 k-points, bands at 50 k-points): 18 s on 4 vCPUs (Intel Xeon).", "r²SCAN single point with band energies, 17 runs (10 atoms, 256 k-points): from 8 s (bands at 126 k-points) to 60 s (bands at 2,640 k-points) on 16 vCPUs (AMD EPYC), summing to 9.5 min.", "BoltzTraP2, band interpolation and Boltzmann transport, 5 runs (10 atoms, 5 bands): from 7 s (126 irreducible k-points) to 29 s (1,768 irreducible k-points) on 4 vCPUs, summing to 60 s.", "BoltzTraP2, band interpolation and Boltzmann transport, 2 runs (10 atoms, 5 bands): 99 s (4,761 irreducible k-points) and 19 min (13,200 irreducible k-points) on 32 vCPUs.", "Together these used 13 vCPU-hours."]}}